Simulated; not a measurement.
{"film": "amorphous In–Ga–Mg oxide (In:Ga:Mg = 1:1:1)", "defect": "an oxygen vacancy", "series": "Oxygen vacancies in amorphous In–Ga–Mg oxide (In:Ga:Mg = 1:1:1), from site to site", "method": "Plane-wave PAW DFT in our DFT code, at the one k-point (¼, ¼, ¼) and at the film's own fixed lattice. r²SCAN found the structures, with the middle of a smooth cutoff at 330 eV in the searches and then at 540 eV. HSE06, DD-PBE0 and HISS are single points at those structures, at 510 eV. DD-PBE0 has 1/ε∞ = 0.3 of exact exchange, by the film's calculated ε∞, and HISS is a double range-separated hybrid. An even number of electrons was relaxed without spin, and then tested for a lower magnetic state in r²SCAN, but in the hybrids only at saddles with a narrow gap. \"HSE06, relaxed\" is no single point, but has each structure converged again in HSE06. At each charge DFT relaxed starting structures about the site, and for a full shell that stayed there a learned potential proposed more. The lowest form at the site was taken, which needn't be the lowest in the cell. Where hops were searched, it then settled, step by step, into any lower minimum that it reaches with its electrons kept, either over less than 0.2 eV or, if that minimum is no hop away, by a way no higher than its lowest hop. Values are for the settled form unless they say otherwise. A vacancy lies at that O site of the perfect film which is left over when all O are matched to those by the least movement, so it can move while trapped electrons stay on some of the same metals. An ionised one often settles at another site, and its main level then includes that move. Annealing, which wasn't done, would let an ionised one find lower sites and the glass close up further about it, and so raise its levels. Where no other start held two electrons, some moved metals or an O by 1 to 3 Å to make room for them, and how fast such a form arises is unknown. A formation energy has the Fermi level at the conduction edge, counts O from ½O₂ and H from ½H₂ at rest, and has Kumagai and Oba's correction for a charge's images. A level (q/q′) is the Fermi level at which those charges tie. Levels are counted from the same method's conduction edge in the perfect cell, with its atoms at rest, so a negative one is in the gap and a positive one in the band. That edge is at Γ, from a 2×2×2 mesh. Electrons that spread over more than a quarter of the atoms are the band's, and give no value. Atoms' shares and charges, lengths and harmonic wavenumbers are r²SCAN's. A free energy adds the ideal gas and three modes for each atom that comes or goes, and no other change in the film's vibrations or edges. To see whether the glass itself had relaxed, each full shell's form was undone, with any missing O put back in the best of up to 25 holes. A form one hop away wasn't, and may include such a gain. It's the end of one of the lowest few hops, and others may end lower. A metal counts as bonded to O and to H within 2.65 and 2.45 Å for In, 2.35 and 2.2 Å for Ga and 2.65 and 2.45 Å for Mg. A bond to O is broken or made if it passes that by 0.15 Å on both sides. Coordinates are in Å from the O, the vacant site, the H or the middle of two H.", "film's_making": "The film is modelled by 6 cubic and periodic cells of 154 atoms, with no surface and no hydrogen of their own. They're fully oxidised (In at +3, Ga at +3, Mg at +2), so no cation dopes them, and they have no carriers. A learned potential cooled each from a melt, at 30 K/ps from 1,900 to 700 K, at no pressure. Its cations began mixed at random, and cells so small can't show whether they would separate. r²SCAN relaxed the cells to zero pressure, though a cube keeps a shear stress, mostly of 1 to 2 GPa, and aged them: it put a vacancy (neutral, and +2) or a proton at each O, or a hydride beside each metal atom, relaxed, undid that and relaxed again, and kept forms that were over 0.04 eV lower with no O–O or metal–metal bond. A wider search can still find lower ones. A sputtered or ALD film isn't made so, and its structure may differ.", "known_errors": "A random sample of defects was repeated, across some tens of amorphous oxides of In or Sn with various other cations. At the same structures, 34 r²SCAN levels differed in VASP by 0.03 eV, and 70 formation energies by 0.05 (root mean squares; 2 and 4% of the gap). From each method's conduction edge, 136 levels lay on average 0.53 eV higher in r²SCAN than in the RPA with G₀W₀'s edge, and 0.38 higher in HSE06 (20 and 14% of G₀W₀'s gap). DD-PBE0's and HISS's differed from the RPA's by 2 and 4% of it (root mean squares), though their gaps are 19 and 23% wider. None of those was a one-electron level, or that of a hydroxyl's own search. The following tests are of the same methods in amorphous In–Ga–Zn oxides, and not in this film. At 34 sites r²SCAN's search was repeated with twice the effort and another seed. Of their 60 forms, 49 kept their energy within 0.05 eV. Seven came out lower, by up to 0.4 eV (about 30% of r²SCAN's gap), and four higher, by up to 0.75. Forms in five compositions were relaxed again in cells eight times as large, in r²SCAN at the lower cutoff and with no new search. Some bare vacancies then gave their electrons to the band, and fell by 0.4 to 1.5 eV (30% of r²SCAN's gap or more), so the small cell can hold forms that a film wouldn't. They were all three neutral ones whose filled level lay within 0.3 eV of the conduction edge, three of 13 from there to 0.7, and seven of nine at +1 within 0.6, but none of 13 deeper forms. With electrons kept at the defect, 39 levels moved by 0.05 eV (root mean square; 4% of that gap), and 81 formation energies by 0.06, but 20 others, in which more than five atoms move over 0.5 Å, by 0.18 (15%). Where the ionised vacancy barely stays at its site, how far it settles depends on the search. ", "lab_check": "Nothing that this method gives for defects in this film has been checked against measurements. Against six measured amorphous oxides with Sn or Mg, HSE06's gaps were on average 31% too narrow, and HISS's and DD-PBE0's 12 and 15% off (root mean squares). What follows is of the same method in oxides of In, Ga and Zn alone. We found no measured thermodynamic level or formation energy of this defect in an amorphous film, so those and their trends with composition are unchecked. In crystalline ZnO, each method makes the vacancy deep, with no stable +1 charge, as is observed. Its filled level's depth there was 32% (1.0 eV) less than its absorption peak's energy in HSE06, which misses our bar of 0.8 eV, and 9 to 11% less in DD-PBE0 and HISS. With no bar set, 53 neutral vacancies' filled levels in amorphous InGaZnO₄ were compared with the mean optical depths of states in two sorts of transistor, which were put down to vacancies only by comparison with DFT. On average HSE06's were 17 and 31% too shallow, DD-PBE0's 36 and 13% too deep, and HISS's within 15%. HSE06's gap of amorphous InGaZnO₄ is 21% under measured ones, and DD-PBE0's and HISS's are 8 to 9% over.", "cell": {"atoms": "In22 Ga22 Mg22 O88", "side_Å": 12.42, "film's_density_g/cm³": 5.2}, "site": "cell 6, site 146 (InGa2Mg), an O that was chosen at random, apart from its cell's others", "that_O_in_the_perfect_film": {"its_metals_(and_how_many_O_each_has)": "Ga at 1.98 Å (6 O), Ga at 2.06 Å (6 O), Mg at 2.15 Å (5 O), In at 2.25 Å (6 O)", "Bader_charge_e": -1.41, "electron's_potential_energy_over_the_mean_at_O_eV": 0.35, "atoms_within_3.5_Å_xyz": "O 0.00 0.00 0.00; Ga 1.45 -0.99 0.93; Ga 1.31 1.06 -1.18; Mg -1.19 -1.49 1.00; In -0.14 1.65 1.52; O 1.26 -2.29 -0.62; O 1.39 2.32 0.25; O 1.40 0.33 2.37; O 2.76 -0.01 -0.34; O -1.84 0.45 2.22; O 1.15 0.03 -2.80; O 0.34 -2.14 2.13; O -2.07 -2.15 -0.70; O -1.90 2.48 0.33; O 0.05 2.41 -2.10; Mg -0.80 0.49 -3.09; Ga 1.38 -1.71 -2.37; Ga -3.05 1.16 0.98"}, "cell's_gap_eV": {"r²SCAN": 1.78, "HSE06": 2.81, "DD-PBE0": 3.99, "HISS": 3.75, "HSE06, relaxed": 2.9}, "calculated_static_permittivity_in_the_correction": 12.0, "charges": [{"charge": "+2", "starting_structures": "27, of which 1 went to another place or bonding", "film's_change": {"furthest_move": "Mg by 1.56 Å", "move_over_0.5_Å": "1 Mg, 4 O and 1 In", "bonds_broken": "2 In–O, 1 Ga–O and 2 Mg–O", "bonds_made": "2 In–O and 2 Mg–O"}, "atoms_within_3.5_Å_xyz": "Ga 1.56 -1.04 1.10; Ga 1.42 1.21 -1.30; O 1.14 -2.11 -0.49; O 1.05 2.21 0.19; O 1.09 0.32 2.27; In -0.32 1.88 1.68; O 0.79 -0.02 -2.50; O 2.68 0.07 -0.23; Mg -0.64 -2.82 0.39; O -1.90 0.66 2.33; O -1.95 -2.24 -0.98; O -1.92 2.45 0.27; O 0.48 -2.35 2.08; Ga 1.28 -1.74 -2.33; O 0.03 2.52 -2.24; Mg -0.92 0.60 -3.19; Ga -3.06 1.14 0.98", "formation_energy_eV": {"r²SCAN": 3.96, "HSE06": 3.99, "DD-PBE0": 4.97, "HISS": 4.78, "HSE06, relaxed": 4.02}, "of_which_the_images'_correction_in_r²SCAN_eV": 0.48, "a_lower_form_one_hop_away": {"hop": "the vacancy moves", "barrier_in_r²SCAN_eV": 0.73, "formation_energy_eV": {"r²SCAN": 3.89, "HSE06": 4.02, "DD-PBE0": 5.06, "HISS": 4.99, "HSE06, relaxed": 4.08}}}, {"charge": "+1", "starting_structures": "8, of which 5 gave electrons to the conduction band", "trapped_electrons": {"of_the_highest_filled_level": "Ga with 3 O has 26% (and gains 0.49 e), In with 5 O has 10% (and gains 0.18 e)", "closest_of_those_metals": "Ga–In at 2.96 Å, against 3.86 in the perfect film"}, "film's_change": {"furthest_move": "Mg by 0.97 Å", "move_over_0.5_Å": "1 Mg, 2 O and 1 Ga", "bonds_broken": "1 Ga–O and 2 Mg–O", "bonds_made": "2 Mg–O"}, "trapped_electrons'_Kohn–Sham_level_eV": {"r²SCAN": -1.1, "HSE06": -1.69, "DD-PBE0": -2.76, "HISS": -2.32}, "formation_energy_eV": {"r²SCAN": 5.07, "HSE06": 5.05, "DD-PBE0": 5.62, "HISS": 5.72}, "of_which_the_images'_correction_in_r²SCAN_eV": 0.14}, {"charge": "0", "starting_structures": "68, of which 38 gave electrons to the conduction band, 1 trapped their charge elsewhere in the film and 6 went to another place or bonding", "trapped_electrons": {"of_the_highest_filled_level": "Ga with 3 O has 23% (and gains 0.81 e), In with 5 O has 12% (and gains 0.35 e)", "closest_of_those_metals": "Ga–In at 2.69 Å, against 3.86 in the perfect film"}, "film's_change": {"furthest_move": "O by 1.15 Å", "move_over_0.5_Å": "2 O, 1 Ga and 1 Mg", "bonds_broken": "1 Ga–O and 1 Mg–O", "bonds_made": "1 Mg–O"}, "atoms_within_3.5_Å_xyz": "O 0.44 -0.22 -1.97; Ga 1.42 1.07 -1.22; Ga 1.58 -1.12 1.22; O 0.91 -2.22 -0.12; In -0.27 1.84 1.66; O 1.19 2.19 0.23; O 1.12 0.30 2.32; Mg -0.83 -2.38 0.86; O 2.71 -0.03 -0.18; O -1.88 0.66 2.30; O -2.01 -2.19 -0.72; O -1.90 2.48 0.27; Mg -0.93 0.54 -3.12; O 0.04 2.54 -2.17; Ga -3.07 1.17 0.98; O 0.43 -2.37 2.44", "trapped_electrons'_Kohn–Sham_level_eV": {"r²SCAN": -0.89, "HSE06": -1.49, "DD-PBE0": -2.51, "HISS": -2.02, "HSE06, relaxed": -1.56}, "formation_energy_eV": {"r²SCAN": 4.5, "HSE06": 4.23, "DD-PBE0": 4.3, "HISS": 4.56, "HSE06, relaxed": 4.2}}], "level_(+2/0)_from_the_conduction_edge_eV": {"r²SCAN": 0.27, "HSE06": 0.12, "DD-PBE0": -0.33, "HISS": -0.11, "HSE06, relaxed": 0.09}, "that_level_with_the_lower_forms_one_hop_away_eV": {"r²SCAN": 0.31, "HSE06": 0.1, "DD-PBE0": -0.38, "HISS": -0.21, "HSE06, relaxed": 0.06}, "stable_charge_at_the_conduction_edge,_before_any_hop": {"r²SCAN": "+2", "HSE06": "+2", "DD-PBE0": "0", "HISS": "0", "HSE06, relaxed": "+2"}, "those_methods_agree_on_it": false, "levels_with_every_charge_at_the_chosen_site_eV": {"(+2/+1)": {"r²SCAN": 1.1, "HSE06": 1.07, "DD-PBE0": 0.65, "HISS": 0.94}, "(+1/0)": {"r²SCAN": -0.57, "HSE06": -0.83, "DD-PBE0": -1.32, "HISS": -1.16}}, "correlation_energy_U_there,_the_second_electron's_level_less_the_first's_eV": {"r²SCAN": -1.67, "HSE06": -1.89, "DD-PBE0": -1.97, "HISS": -2.1}, "notes": ["At charge +2, the film doesn't go back once the defect is undone, but in r²SCAN stays 0.12 eV over where it began.", "At charge +1, the program warns of unconfirmed_state in r²SCAN, HSE06, DD-PBE0 and HISS.", "At charge +1, relaxing in HSE06 led to another structure, with a move of 0.6 Å, so that has no value.", "At charge 0, a start whose charge was trapped further off, and so doesn't count as this defect's, lay 0.3 eV lower in the search.", "At charge 0, the first starts gave no form, so further ones moved metals or an O by 1 to 3 Å, and how fast this one arises is unknown.", "At charge 0, a start in which the vacancy went to another site lay 1.2 eV lower in the search."], "note_on_the_runs": "A run of rough relaxations has up to four, with the time of all and the steps of the longest.", "run_times": ["rough r²SCAN relaxations of a search, in our DFT code, 56 runs (153 to 154 atoms): 64 to 2,363 s each on 4 vCPUs (AMD EPYC, Intel Xeon).", "relaxations with a learned potential, and not DFT, 2 runs (153 atoms): 7 to 8 s each on one shared H100.", "r²SCAN relaxation and single point, in our DFT code, 5 runs (153 to 154 atoms): 205 to 448 s each on 8 vCPUs (AMD EPYC, Intel Xeon).", "single points in HSE06, DD-PBE0, HISS, with the search for lower states, in our DFT code, 4 runs (153 to 154 atoms): 39 to 170 s each on one H100.", "HSE06 relaxation and single point, in our DFT code, 4 runs (153 to 154 atoms): 21 to 68 s each on one H100.", "the molecule O₂ in each method, in our DFT code (2 atoms): 476 s on 8 vCPUs (Intel Xeon).", "r²SCAN force constants by finite differences, in our DFT code (154 atoms): 493 s on 8 vCPUs (Intel Xeon).", "single points in r²SCAN, HSE06, DD-PBE0, HISS, with the search for lower states, in our DFT code (154 atoms): 106 s on one H100.", "single points in HSE06, with the search for lower states, in our DFT code (154 atoms): 34 s on one H100."]}